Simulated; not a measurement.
{"formula": "CaTiO3", "space_group": "Pnma", "property": "lattice thermal conductivity", "of": {"temperature_K": 300}, "method": {"name": "harmonic phonons by finite displacements in r²SCAN", "program": "Our DFT code for the forces and phonopy 4.13 for the interpolation, with our own scripts for the force constants and sums", "known_error": "In our tests of r²SCAN, 11 of 136 crystals with a measured structure had an imaginary mode, and in 7 crystals whose lowest mode was at 20i to 73i cm⁻¹, VASP's lay within 9 cm⁻¹ of it."}, "notes": ["The remaining notes are on the crystal's structure and ground state.", "The gap in r²SCAN is typically 20 to 30% too narrow, by our tests."], "caution": "Some of these results are doubtful; see the notes after them.", "values": {"conductivity_W_per_m_K": null}, "structure": {"cell": {"a": 5.451, "b": 7.624, "c": 5.362}, "sites": [["Ca", "4c", 0.0419, 0.25, 0.4912], ["Ti", "4a", 0, 0, 0], ["O", "4c", 0.481, 0.25, 0.5768], ["O", "8d", 0.21, 0.5403, 0.7094]], "relaxed_in": "r²SCAN", "starting_structure": "a measured one from the Crystallography Open Database"}, "measured": ["The measured thermal conductivity of the lattice is 4 W/(m K) (quoted by Ye et al., Advanced Science, 2026).", "Defects scatter too, so a real sample's value tends to lie below a perfect crystal's."], "ground_state": {"method": "r²SCAN", "program": "our DFT code", "energy_above_hull_meV_per_atom": 0, "magnetic_order": "none"}, "notes_on_the_results": {"notes": ["No conductivity was calculated, since the Boltzmann equation needs every phonon to be real.", "There are imaginary modes at 1 of the 8 wavevectors that were calculated. The lowest calculated mode is 33i cm⁻¹ at Γ. It has 52% of its kinetic energy on Ti and 45% on O, and moves the atoms mostly along c. So the crystal would distort at 0 K, unless zero-point motion prevents it. Heat can make such a structure stable, which harmonic phonons can't show."]}, "run_times": {"this_property": ["Our DFT code, r²SCAN single point, 21 runs (20 atoms, 64 k-points): 21 to 63 s each on 4 vCPUs (AMD EPYC), summing to 18 min.", "Our DFT code, r²SCAN single point, 60 runs (40 atoms, 32 k-points): 11 to 49 s each on 16 vCPUs, summing to 20 min.", "Our DFT code, r²SCAN DFPT permittivity and Born charges with their ground state (20 atoms, 72 k-points, 288-point k-mesh for the field's response in a reduced basis): 1.8 min on 16 vCPUs (AMD EPYC).", "phonopy, phonon spectrum and thermal properties from given force constants (20 atoms): 5 s on 4 vCPUs (AMD EPYC).", "phonopy, phonon density of states from given force constants (20 atoms): 3 s on 4 vCPUs (AMD EPYC).", "Together these used 7.0 vCPU-hours."]}}